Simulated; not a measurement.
{"formula": "K4BeAs2", "space_group": "R-3m", "property": "lattice thermal conductivity", "of": {"temperature_K": 300}, "method": {"name": "the phonons' Boltzmann equation with three-phonon, four-phonon and isotope scattering, and wave-like tunnelling between branches, on forces from r²SCAN+rVV10", "program": "The DFT code, phono3py 4.13 and FourPhonon 1.3, with our own scripts for the force constants", "known_error": "In our test of r²SCAN near 300 K on 44 crystals that are bonded in three dimensions, it lay typically 13% above single crystals' measured values and 50% above polycrystals', and one in ten was off by a factor of 2."}, "notes": ["The conductivity is a mean over directions, for the perfect lattice as it is at 0 K, whether or not that survives to this temperature.", "The force constants were fitted to the forces in 114 randomly displaced supercells, with Born charges found by perturbation theory with r²SCAN.", "The strongest bonds set the cubic forces' share, which says little of a loosely held atom.", "The carriers' medians are weighted by the heat that each mode carries, and that of the free path needn't be the product of the other two. These medians follow whichever modes still carry the heat, so more scattering can raise them.", "Branches are counted from the lowest at each wavevector.", "The phonons' mesh has 1,521 wavevectors, and a listed mode's share of the heat is that of all its equivalent wavevectors together. The modes nearest Γ also stand for the longer waves that the mesh misses, so their shares, and those of the lowest frequencies, depend on the mesh.", "Tunnelling between branches is in the conductivity, and is left out of the shares of the heat and of the medians.", "An element's sites are numbered in the order in which the structure lists them.", "Wavevectors q are in the reciprocal axes of the conventional cell.", "The remaining notes are on the crystal's structure and ground state.", "The gap in r²SCAN+rVV10 is typically 20 to 30% too narrow, by our tests."], "values": {"conductivity_W_per_m_K": 1.4, "conductivity_by_axis_W_per_m_K": {"a": 1.5, "b": 1.5, "c": 1.2}, "isotopically_pure_conductivity_W_per_m_K": 1.4, "conductivity_in_100_nm_grains_W_per_m_K": 1.1, "conductivity_by_axis_within_one_100_nm_grain_W_per_m_K": {"a": 1.2, "b": 1.2, "c": 0.96}, "frequency_below_which_heat_is_carried_in_100_nm_grains_cm-1": {"50%": 41, "90%": 89}, "percent_of_heat_by_the_lowest_three_branches_in_100_nm_grains": 59, "lattice_thermal_diffusivity_mm2_per_s": 1.2, "isochoric_heat_capacity_MJ_per_m3_K": 1.15, "heat_carriers": {"median_free_path_nm": 14, "median_speed_km_per_s": 1.9, "median_lifetime_ps": 6.7, "percent_of_heat_capacity_that_carries_half_the_heat": 1.8}, "frequency_below_which_heat_is_carried_cm-1": {"50%": 36, "90%": 83}, "percent_of_heat_by_frequency_cm-1": {"0 to 20": 16, "20 to 40": 40, "40 to 60": 20, "60 to 80": 12, "80 to 100": 6, "100 to 120": 3, "over 120": 2}, "percent_of_heat_by_branch": {"1": 27, "2": 21, "3": 18, "4": 10, "5": 9, "6": 3, "7 to 21": 11}, "modes_that_carry_the_most_heat": [{"branch": 3, "at": "q = (1/13, 0, 0)", "equivalent_wavevectors": 6, "frequency_cm-1": 20, "speed_km_per_s": 3.8, "lifetime_ps": 28, "percent_of_heat": 4.0}, {"branch": 2, "at": "q = (1/13, 0, 0)", "equivalent_wavevectors": 6, "frequency_cm-1": 12, "speed_km_per_s": 2.2, "lifetime_ps": 57, "percent_of_heat": 2.8}, {"branch": 3, "at": "q = (0, 1/13, 1/3)", "equivalent_wavevectors": 6, "frequency_cm-1": 23, "speed_km_per_s": 3.5, "lifetime_ps": 25, "percent_of_heat": 2.5}, {"branch": 3, "at": "q = (0, 0, 1/3)", "equivalent_wavevectors": 2, "frequency_cm-1": 20, "speed_km_per_s": 4.5, "lifetime_ps": 32, "percent_of_heat": 1.9}, {"branch": 1, "at": "q = (1/13, 0, 0)", "equivalent_wavevectors": 6, "frequency_cm-1": 7, "speed_km_per_s": 1.4, "lifetime_ps": 87, "percent_of_heat": 1.8}, {"branch": 1, "at": "q = (1/13, 0, 1/3)", "equivalent_wavevectors": 6, "frequency_cm-1": 12, "speed_km_per_s": 1.9, "lifetime_ps": 56, "percent_of_heat": 1.7}, {"branch": 3, "at": "q = (1/13, 0, 1/3)", "equivalent_wavevectors": 6, "frequency_cm-1": 24, "speed_km_per_s": 3.5, "lifetime_ps": 15, "percent_of_heat": 1.5}, {"branch": 2, "at": "q = (1/13, 0, 1/3)", "equivalent_wavevectors": 6, "frequency_cm-1": 18, "speed_km_per_s": 2.6, "lifetime_ps": 24, "percent_of_heat": 1.4}], "heat_capacity_weighted_anharmonic_linewidth_percent_of_frequency": 3.2, "cubic_forces_at_classical_thermal_displacements_percent_of_harmonic": 24, "four_phonon_percent_of_heat_carrying_phonons_scattering": 13, "tunnelling_percent_of_conductivity": 9}, "structure": {"cell": {"a": 5.631, "c": 25.733}, "sites": [["K", "6c", 0, 0, 0.2085], ["K", "6c", 0, 0, 0.3756], ["Be", "3a", 0, 0, 0], ["As", "6c", 0, 0, 0.0803]], "relaxed_in": "r²SCAN+rVV10", "starting_structure": "a measured one from the Crystallography Open Database"}, "ground_state": {"method": "r²SCAN+rVV10", "program": "dft", "energy_above_hull_meV_per_atom": 0, "magnetic_order": "none"}, "notes_on_the_results": {"notes": ["The conductivity would be 2% lower in the relaxation-time approximation.", "Our own correction for the longest sound waves, which phono3py's mesh samples poorly, gives 8% of the conductivity.", "The grains' walls are taken to scatter every phonon. The conductivity in grains includes 0.12 W/(m K) of tunnelling, which was calculated again with the walls' scattering added to the modes' widths. The values by axis within one grain include tunnelling.", "Tunnelling isn't calculated again for the mean value with one isotope of each element, but is held at 0.12 W/(m K).", "No value is given without four-phonon scattering, since it came out over three times as high or unphysical, as can happen where a mode has almost no three-phonon decay on the mesh.", "By the fitted force constants, the lowest optical mode at Γ is 41 cm⁻¹, moving the atoms mostly perpendicular to c, with 69% of its kinetic energy on As and 31% on K (16% on K1 and 15% on K2); and the lowest mode of the waves that double the cell, at q = (0, 0, 3/2), is 21 cm⁻¹, moving the atoms mostly perpendicular to c, with 58% of its kinetic energy on As and 42% on K (29% on K1 and 13% on K2). Under 40 cm⁻¹ the fit can be off by tens of cm⁻¹, and can hide a weak instability. A mode can be low because its atoms are heavy, so these shares needn't show which atom is held most loosely.", "A separate calculation of its harmonic spectrum, by frozen waves, found no imaginary mode at its own wavevectors."]}, "run_times": {"this_property": ["Drawing of randomly displaced supercells: 1 s on 4 vCPUs (Intel Xeon).", "r²SCAN+rVV10 single point, 74 runs: from 7 s (28 atoms, 2×2×2 k-mesh) to 20 s (35 atoms, 12 k-points) on 16 vCPUs, summing to 15 min.", "r²SCAN+rVV10 single point, 44 runs: from 14 s (21 atoms, 2×2×2 k-mesh) to 23 s (21 atoms, 12 k-points) on 4 vCPUs (AMD EPYC), summing to 14 min.", "r²SCAN DFPT permittivity and Born charges with their ground state (7 atoms, 108 k-points, further k-points of its own for the field's response): 14 s on 16 vCPUs (AMD EPYC).", "phono3py and FourPhonon, phonon Boltzmann transport with three-phonon scattering and randomly sampled four-phonon processes, after a fit of force constants to given forces (7 atoms, 1,521 three-phonon q-points): 4.3 min on 16 vCPUs (AMD EPYC).", "Together these used 6.1 vCPU-hours."]}}